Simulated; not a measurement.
{"formula": "ThNiSn", "space_group": "F-43m", "property": "core-level shift in X-ray photoemission", "of": {"line": "Th 4f", "reference": "thorium, in space group 225"}, "method": {"name": "r²SCAN without spin–orbit coupling, with a core electron taken out of one atom in a supercell of 24 atoms, and the valence electrons relaxed (ΔSCF). Our own script subtracts the reference crystal's result", "program": "VASP 6.6.1, with our DFT code and pydefect 0.10.1 for a charged supercell's images", "known_error": "In our tests on 31 lines of mostly covalent crystals with a gap and no oxygen or halogen, it missed the measured shifts by 0.3 eV on average, usually too high, and by about 0.9 in diamond, AlN and ZnS, while in ionic oxides most shifts were about 1 eV too high."}, "notes": ["The hole leaves the supercell charged. The screening part includes a correction of +0.10 eV for its periodic images, with the electrons' permittivity of 25.6 that our DFT code gives in r²SCAN.", "Counted from the valence band's top, as the known error's measurements of such crystals are too, a shift tells as much of that top as of the atom's charge. Counted from the Fermi level, as most spectra are, the line would lie higher by up to that top's real distance from the conduction band. The top is r²SCAN's, whose error differs between kinds of state, so a small shift between two crystals with unlike tops may be the functional's.", "A positive shift is a higher binding energy than the reference's. The initial-state part is from the level's depth in the ground state, and the screening part is positive where the hole is screened less well than in the reference. Satellites, vibrations and surfaces are left out.", "The level's depth is from the crystal's own cell, and the screening part from two runs of the supercell with the same settings, with the hole and without. There the hole's atom is a species of its own, and the others may have softer PAW files.", "The reference was calculated at its measured structure.", "The remaining notes are on the crystal's structure and ground state.", "The ground state's two gaps alone don't show whether spin–orbit coupling has inverted the bands.", "In an intermetallic compound, boride, carbide or silicide of a transition metal, the gap in r²SCAN can be too wide as well as too narrow.", "With spin–orbit coupling a gap in r²SCAN is usually too narrow, unless the bands are inverted, so it needn't be nearer the real one than the gap without."], "caution": "The crystal's structure or ground state is in some doubt; see the notes after the results.", "values": {"binding_energy_from_the_valence_band_top_eV": 333.38, "binding_energy_shift_eV": 0.28, "initial_state_part_eV": -0.37, "screening_part_eV": 0.66, "counted_from": "the valence band's top", "reference_counted_from": "the Fermi level"}, "structure": {"cell": {"a": 6.561}, "sites": [["Th", "4a", 0, 0, 0], ["Ni", "4c", 0.25, 0.25, 0.25], ["Sn", "4b", 0.5, 0.5, 0.5]], "relaxed_in": "r²SCAN", "starting_structure": "a measured one from the Crystallography Open Database"}, "ground_state": {"method": "r²SCAN", "program": "our DFT code", "energy_above_hull_meV_per_atom": 0, "magnetic_order": "none"}, "notes_on_the_results": {"notes": ["The remaining notes are on the crystal's structure and ground state.", "Learned potentials relaxed some other structures of this formula and put them higher, and DFT didn't calculate them, so one may still be lower."]}, "run_times": {"this_property": ["Our DFT code, r²SCAN DFPT permittivity and Born charges with their ground state (3 atoms, 432 k-points, 1,024-point k-mesh for the density and further k-points of its own for the field's response): 40 s on 4 vCPUs (Intel Xeon).", "pydefect, image-charge correction: 1 s on 4 vCPUs (Intel Xeon).", "Its runs, timed or not, include those on its reference."]}}